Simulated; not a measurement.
{"formula": "BaYAg10", "space_group": "Pmmm", "property": "orbital make-up of the electronic states", "method": {"name": "r²SCAN, with Löwdin's projections of the states", "program": "our DFT code", "known_error": "In our tests on 61 crystals, our DFT code and VASP agreed within 0.05 eV on a centre and 1 point on a share nine times in ten, but another choice of orbitals often changes a share by 10 to 60% of itself, and typically moves a centre by 0.1 eV, or by 0.3 for an early metal's d and 0.7 for a metal's p."}, "notes": ["Our DFT code projects the states on free atoms' orbitals, made orthogonal by Löwdin's method, and our own script averages over energy, so counts and shares are approximate.", "A shell's centre is the mean energy of the middle 80% of its filled states, over all its element's atoms, and its marks are the means around their 10% and 90% points. Its count includes its share of the bonds, so a formally empty shell has one too.", "Energies are from the Fermi level, and states are counted down to −12 eV, or −17 for Ba 5p and Y 4d. A shell may have gaps between its marks, so its centre is a mean and needn't be a level. Weight in a distant band can pull a mark far out, and the centre too.", "Densities of states are of both spins, and are converged to about 5%, except beside narrow peaks and in dips. Those at the Fermi level are averaged over about 0.1 eV, so beside a steep edge they take in its tail.", "The empty d shell of Ba is projected on for the shares, and not for the counts.", "The d shells of Ba and Y are wide enough to take in part of the neighbours' states, so their weight in the filled states and at the Fermi level can be too high.", "These states are calculated without spin–orbit coupling, which would split Ba 5p."], "caution": "Some of these results are doubtful; see the notes after them.", "values": {"filled_shells": {"Ba 5p": {"electrons_per_atom": 6.0, "centre_eV": -14.08, "lower_mark_eV": -14.2, "upper_mark_eV": -14.0}, "Y 4d": {"electrons_per_atom": 1.9, "centre_eV": -2.2, "lower_mark_eV": -5.7, "upper_mark_eV": -0.1}, "Ag 4d": {"electrons_per_atom": 9.9, "centre_eV": -4.92, "lower_mark_eV": -6.1, "upper_mark_eV": -3.7}}, "states_at_the_fermi_level_per_eV_per_atom": 0.47, "mean_states_per_eV_per_atom_in_ranges_from_the_fermi_level": {"−1.5 to 0 eV": 0.31, "−0.3 to 0 eV": 0.45, "0 to 0.3 eV": 0.47, "0 to 1.5 eV": 0.52}, "shares_at_the_fermi_level_percent": {"Y 4d": 26, "Ba 5d": 14, "Ag 4d": 10, "the rest": 49}, "states_at_the_fermi_level_per_eV_per_atom_of_its_element": {"Ba 5d": 0.8, "Y 4d": 1.48, "Ag 4d": 0.059}}, "structure": {"cell": {"a": 4.624, "b": 5.662, "c": 9.843}, "sites": [["Ba", "1a", 0, 0, 0], ["Y", "1g", 0, 0.5, 0.5], ["Ag", "1d", 0.5, 0, 0.5], ["Ag", "1f", 0.5, 0.5, 0], ["Ag", "2q", 0, 0, 0.3439], ["Ag", "2r", 0, 0.5, 0.183], ["Ag", "4v", 0.5, 0.2559, 0.2607]], "relaxed_in": "r²SCAN", "starting_structure": "a calculated one from the Alexandria database"}, "ground_state": {"method": "r²SCAN", "program": "our DFT code", "energy_above_hull_meV_per_atom": 46, "magnetic_order": "none"}, "notes_on_the_results": {"notes": ["Within 1.5 eV of the Fermi level the density of states, per eV and atom and averaged over about 0.1 eV, is highest (0.66) at +0.65 eV. Within 1.5 eV of the Fermi level it is lowest (0.22) at the lower end of that range.", "The rest of the states lies in shells that aren't named, such as most elements' outer s, or in no orbital, as between the atoms. At the Fermi level it is so large that the named shells are a poor description. Most metals' empty p shells aren't projected on, so their neighbours' counts and shares take in part of that weight."]}, "run_times": {"this_property": ["Our DFT code, r²SCAN single point with density of states, 2 runs (12 atoms, 224 k-points, 1,176-point k-mesh for the density of states): 67 to 77 s each on 16 vCPUs (Intel Xeon).", "Of these, the runs added for the analysis of the shells (methods run: r²SCAN) used 18 vCPU-minutes.", "Of these, the runs added for the analysis of the Fermi level (methods run: r²SCAN) used 21 vCPU-minutes.", "A calculation may also rest on runs that weren't added for it."]}}